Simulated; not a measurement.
{"formula": "MoSeS", "space_group": "R3m", "property": "effective masses", "method": {"name": "r²SCAN+rVV10 without spin–orbit coupling or phonons, as the bare bands' conductivity masses, averaged over each edge's carriers at 300 K", "program": "The DFT code and BoltzTraP2 26.3.1", "known_error": "In our tests against HSE06 with spin–orbit coupling, r²SCAN's mean masses were 8% off for the electrons of 12 semiconductors and 13% off for the holes of nine, which were mostly too light."}, "notes": ["A carrier's mass is the harmonic mean over directions.", "The distance to the next band is the least at one k-point, among the states within 0.1 eV of the edge.", "Coordinates of k are in the reciprocal axes of the conventional cell."], "caution": "The crystal's structure or ground state is in some doubt; see the notes after the results.", "values": {"electron_mass_mₑ": 0.7, "electron_masses_by_direction_mₑ": {"in the ab plane": 0.74, "along c": 0.64}, "electron_density_of_states_mass_mₑ": 2.4, "effective_density_of_conduction_states_at_300_K_per_cm3": 9.1e+19, "conduction_bottom_at": "near k = (0.18, 0.18, 0)", "distance_to_the_next_conduction_band_eV": 0.77, "hole_mass_mₑ": 0.83, "hole_masses_by_direction_mₑ": {"in the ab plane": 0.74, "along c": 1.1}, "hole_density_of_states_mass_mₑ": 0.83, "effective_density_of_valence_states_at_300_K_per_cm3": 1.9e+19, "valence_top_at": "zone-boundary point k = (0, 0, 1.5)", "distance_to_the_next_valence_band_eV": 1.84}, "structure": {"cell": {"a": 3.24, "c": 19.014}, "sites": [["Mo", "3a", 0, 0, 0], ["Se", "3a", 0, 0, 0.4223], ["S", "3a", 0, 0, 0.2534]], "relaxed_in": "r²SCAN+rVV10", "starting_structure": "a calculated one from the Open Quantum Materials Database"}, "ground_state": {"method": "r²SCAN+rVV10", "program": "dft", "energy_above_hull_meV_per_atom": 7, "magnetic_order": "none"}, "notes_on_the_results": {"notes": ["The remaining notes are on the crystal's structure and ground state.", "At its size, the gap in r²SCAN+rVV10 is typically 20 to 40% too narrow, by our tests, and can be under half the real one."]}, "run_times": {"this_property": ["r²SCAN+rVV10 single point with band energies, 5 runs (3 atoms, 400 k-points): from 5 s (bands at 132 k-points) to 6 s (bands at 320 k-points) on 4 vCPUs (AMD EPYC), summing to 28 s.", "BoltzTraP2, band interpolation and Boltzmann transport (3 atoms, 2 bands, 647 irreducible k-points): 14 s on 4 vCPUs (Intel Xeon).", "Together these used 2.8 vCPU-minutes."]}}